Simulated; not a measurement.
{"material": "amorphous B₃₉H₃₅N₂₆ at 1.960 g/cm³", "nominal_atomic_percent": {"B": 39.0, "H": 35.0, "N": 26.0}, "how_its_cells_were_made": "Learned potentials (NEPs) cooled 6 melts of about 133 atoms (starting temperature 3400 to 3900 K) at 7.4 to 31 K/ps, at the stated density. Of several coolings of each, the amorphous one of lowest energy was annealed by the learned potential PET-MAD. The amorphous ones were 6 from NEP89. VASP, in r²SCAN+rVV10 without spin, then relaxed each glass's atoms at 0 K. Springs hindered gas molecules from forming while it was hot. The density is an input. So fast a quench leaves far more dangling bonds than a real film has, and the composition may really crystallise or unmix.", "cell": "Number 2 of 6. One cell's values scatter about the glass's.", "atoms_in_the_cell": {"B": 52, "H": 46, "N": 34}, "structure": {"method": "A learned potential's quench, last relaxed in r²SCAN+rVV10 by our DFT code.", "cubic_cell_side_angstrom": 9.722, "positions_angstrom": {"B": [[6.54, 2.32, 4.66], [0.29, 8.62, 4.11], [8.08, 1.71, 5.25], [4.97, 6.52, 2.4], [4.34, 0.24, 6.43], [2.32, 2.31, 4.64], [6.85, 0.63, 4.76], [8.78, 5.95, 5.26], [0.77, 4.24, 4.81], [4.1, 2.0, 6.38], [4.21, 1.18, 7.9], [6.09, 9.47, 6.19], [1.34, 7.3, 8.6], [7.45, 6.74, 3.14], [7.34, 3.05, 5.98], [8.83, 7.14, 7.57], [2.83, 4.16, 6.12], [0.54, 3.6, 8.65], [3.28, 8.58, 6.17], [5.05, 4.66, 5.87], [8.92, 7.32, 2.6], [2.42, 7.92, 5.03], [5.22, 1.22, 5.15], [1.94, 9.01, 0.58], [8.1, 9.57, 2.57], [5.58, 3.08, 6.02], [7.05, 0.4, 7.73], [6.74, 5.64, 7.56], [0.17, 3.87, 0.94], [6.65, 3.03, 7.54], [4.96, 2.73, 7.68], [5.39, 9.68, 7.83], [0.68, 2.73, 2.84], [6.81, 5.03, 1.38], [1.35, 6.47, 3.19], [3.99, 8.84, 1.89], [9.03, 4.97, 2.95], [2.52, 5.14, 8.62], [2.73, 3.0, 9.71], [4.24, 4.72, 0.69], [0.93, 5.68, 6.79], [2.34, 0.92, 2.45], [0.25, 9.38, 8.56], [7.8, 0.3, 6.2], [3.3, 6.94, 0.33], [7.8, 4.32, 9.36], [5.88, 1.52, 8.5], [7.95, 1.82, 7.04], [4.26, 2.55, 1.98], [0.91, 1.48, 0.61], [5.95, 8.72, 3.17], [4.13, 0.55, 4.15]], "H": [[9.06, 1.81, 4.59], [6.97, 7.61, 8.43], [8.42, 0.36, 0.55], [1.98, 8.82, 6.1], [0.32, 9.05, 1.99], [5.23, 8.71, 8.52], [4.54, 3.66, 8.24], [7.69, 9.48, 8.51], [4.65, 6.36, 3.54], [6.0, 8.33, 5.83], [4.13, 3.13, 3.05], [5.98, 1.56, 9.67], [6.53, 7.65, 1.53], [7.87, 4.09, 5.87], [5.34, 2.0, 1.94], [5.22, 6.65, 6.53], [3.78, 4.5, 4.16], [1.28, 4.25, 1.2], [9.22, 8.14, 4.83], [7.49, 7.61, 5.15], [7.06, 4.63, 3.41], [3.26, 1.03, 8.58], [6.97, 0.95, 1.19], [3.36, 7.85, 7.12], [4.07, 8.26, 3.95], [8.93, 2.0, 7.63], [8.4, 3.12, 2.15], [3.56, 5.92, 5.01], [6.47, 2.82, 3.59], [3.47, 1.62, 1.97], [8.64, 9.2, 6.24], [3.03, 7.1, 2.25], [4.85, 9.29, 1.16], [2.22, 5.65, 3.14], [9.71, 0.45, 7.73], [7.12, 5.97, 0.64], [5.15, 4.44, 2.43], [6.7, 6.21, 5.15], [0.1, 3.53, 7.56], [9.45, 5.7, 9.52], [2.02, 0.32, 4.34], [3.35, 4.53, 7.14], [0.56, 9.71, 4.55], [6.29, 3.22, 0.46], [8.87, 2.3, 9.63], [2.31, 1.87, 0.16]], "N": [[0.09, 7.97, 8.32], [7.14, 3.68, 0.75], [9.36, 6.28, 6.51], [2.94, 2.69, 5.82], [3.86, 7.3, 1.68], [1.13, 1.62, 2.07], [5.63, 5.72, 6.61], [9.33, 4.96, 4.42], [7.01, 9.52, 3.54], [3.58, 5.65, 9.52], [9.3, 3.59, 2.31], [4.52, 9.01, 3.41], [9.25, 4.71, 9.56], [9.35, 8.76, 2.68], [7.09, 4.39, 8.12], [0.12, 2.57, 0.03], [0.12, 6.27, 2.45], [1.49, 4.72, 5.92], [0.9, 0.12, 0.04], [2.65, 9.42, 1.73], [1.51, 7.64, 4.04], [7.52, 6.69, 4.73], [7.84, 0.47, 1.36], [1.65, 6.08, 7.96], [1.3, 3.12, 4.04], [2.01, 3.81, 8.83], [2.26, 7.79, 9.6], [7.47, 6.89, 7.93], [6.21, 7.43, 2.47], [3.84, 4.95, 5.07], [7.51, 5.26, 2.74], [2.7, 0.99, 3.95], [5.26, 5.17, 1.71], [3.83, 3.39, 0.8]]}}, "density": {"method": "It's an input.", "g_per_cm3": 1.96}, "pressure": {"method": "The static pressure at that density, in r²SCAN+rVV10 by our DFT code.", "known_error": "It was within 1.5 GPa of VASP's in 19 films. It depends on the quench, and isn't a prediction of a deposited film's stress.", "gpa": 7.9}, "thermal_conductivity": {"method": "Calculated by the harmonic theory of Allen and Feldman, in r²SCAN+rVV10 without spin, by our plane-wave PAW DFT code. That relaxed the cell's atoms again at its volume, to 0.003 eV/Å, and found its force constants by perturbation theory, at 500 eV and the k-point (¼, ¼, ¼). They were interpolated to 4×4×4 wavevectors, with the long-ranged forces of the Born charges. A mode's diffusivity sums its couplings to the others by the heat flux, and we gave that sum's delta function a Gaussian's standard deviation of 2.3 meV, which is four spacings of the lower half of the modes. The modes have Bose–Einstein statistics, and the structure is frozen at every temperature. Anharmonicity, the long free paths of sound waves, any electrons' heat and a film's interfaces are left out.", "known_error": "It failed its check, and can read far too low. For 17 films of silicon nitride, silicon and carbon at room temperature, it gave a median 0.7 of the measured value, and 0.4 to 1.0 for eight in ten. It told them apart no better than one constant does. Hydrogenated silicon came out at a third of the measured value, and a bulk diamond-like carbon at under a tenth. Three carbon films read 0.8 to 1.5 at room temperature, and 0.4 to 0.9 at 100 K.", "cautions": ["Some of these results are doubtful; see the notes after them."], "at_300_k_w_per_m_k": 1.09, "along_x_y_and_z_at_300_k_w_per_m_k": [1.09, 1.19, 1.0], "by_temperature_w_per_m_k": {"100 K": 0.383, "150 K": 0.598, "200 K": 0.789, "250 K": 0.954, "300 K": 1.09, "400 K": 1.31, "500 K": 1.46, "600 K": 1.56}, "notes_on_the_results": {"cautions": ["In this cell, halving or doubling the Gaussian changes the value at 100 K by 12%."]}}, "dielectric_response": {"method": "Perturbation theory in r²SCAN+rVV10 by our DFT code, on a shifted 2×2×2 mesh, with the ions' part from the harmonic modes at Γ. One soft mode can dominate that part in a cell.", "known_error": "These weren't checked against measurements, and defect levels in a quenched cell's gap can inflate them. In 16 cells the electronic constant was a median 7% above that of a method in VASP, and the static one 11%.", "electronic_dielectric_constant": 3.99, "static_dielectric_constant": 5.55, "mean_born_charges_e": {"B": 1.21, "H": -0.03, "N": -1.81}}, "run_times": ["r²SCAN+rVV10 relaxation, perturbation theory with a field and Allen–Feldman sums in our DFT code (132 atoms): 606 s on 16 vCPUs (AMD EPYC)."]}